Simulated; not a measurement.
{"formula": "BaSCl", "space_group": "Immm", "property": "relaxed structure and formation energy", "method": {"name": "r²SCAN+rVV10", "program": "dft", "known_error": "On compounds with a large volume per atom in our tests, it missed measured formation enthalpies by 0.06 eV per atom and volumes by 1.7% on average. Its competing phases and elements may have used any of our builds. Put on one zero, their energies agreed within 0.13 meV per atom in nine of ten, but about one magnetic run in fifty ended in another state."}, "notes": ["A learned potential took the relaxation's first steps, and DFT finished it. No distortion of lower symmetry was looked for, except any that an order of spins or orbitals brings, so the crystal may be unstable against one.", "The hull is built from a list of measured and predicted phases of these elements, in the same method. Most of those were relaxed by a learned potential and then loosely by DFT, which in a few left the potential's cell as it was.", "The formation energy is relative to bcc Ba, orthorhombic S₈ and Cl₂ molecules.", "Our list of phases has no other structure of this formula, so none was compared.", "The gap in r²SCAN+rVV10 is typically 20 to 30% too narrow, by our tests."], "values": {"formation_energy_eV_per_atom": -2.327, "energy_above_hull_meV_per_atom": 36, "cohesive_energy_eV_per_atom": 4.53, "band_gap_eV": 2.58, "gap_is_direct": false, "least_direct_gap_eV": 2.73, "density_g_per_cm3": 3.55, "volume_Å3_per_atom": 31.93, "magnetic_order": "none", "dimensions_of_bonding": 3, "is_polar": false, "nearest_neighbours_Å": {"S–S": 2.13, "Ba–Cl": 3.12}, "neighbours": {"Ba": "4 Cl at 3.12 Å and 4 S at 3.21 Å", "S": "1 S at 2.13 Å and 4 Ba at 3.21 Å", "Cl": "4 Ba at 3.12 Å"}, "lowest_mixture_of_other_formulas": [{"formula": "BaCl2", "space_group": "Pnma", "share_of_atoms": 0.5, "formation_energy_eV_per_atom": -3.03, "structure_is_from": "the Materials Project"}, {"formula": "BaS3", "space_group": "P-42_1m", "share_of_atoms": 0.333, "formation_energy_eV_per_atom": -1.321, "structure_is_from": "the Materials Project"}, {"formula": "BaS", "space_group": "Fm-3m", "share_of_atoms": 0.167, "formation_energy_eV_per_atom": -2.448, "structure_is_from": "the Materials Project"}], "energy_above_that_mixture_meV_per_atom": 36}, "structure": {"cell": {"a": 4.479, "b": 5.74, "c": 14.902}, "sites": [["Ba", "4i", 0, 0, 0.3636], ["S", "4g", 0, 0.3146, 0], ["Cl", "4j", 0.5, 0, 0.2178]], "relaxed_in": "r²SCAN+rVV10", "before_relaxation": {"source": "a calculated one from the Alexandria database", "space_group": "Immm", "cell": {"a": 4.532, "b": 5.897, "c": 15.155}, "sites": [["Ba", "4i", 0, 0, 0.3634], ["S", "4g", 0, 0.3193, 0], ["Cl", "4j", 0.5, 0, 0.2184]]}}, "notes_on_the_results": {"notes": ["Through its 4 S and 4 Cl, Ba shares faces with 3 Ba, edges with 6 Ba, and corners with 2 Ba.", "The relaxed crystal is itself among the listed phases, one from Alexandria.", "No moments survive from a start with parallel spins.", "The band gap is indirect, from Γ to a point near k = (0, 0.5, 0). The least direct gap lies at the zone-boundary point k = (0, 0, 1). Here k is in the reciprocal axes of the conventional cell."]}, "run_times": {"relaxation_and_ground_state": ["The learned potential PET-MAD, first guess at the structure, which DFT may not use (6 atoms): 12 s on 4 vCPUs (AMD EPYC).", "r²SCAN+rVV10 single point, 2 runs (6 atoms): 4 s (200 k-points) and 6 s (48 k-points, spin-polarised) on 4 vCPUs.", "r²SCAN+rVV10 relaxation (6 atoms, 48 k-points, 5 steps): 15 s on 4 vCPUs (Intel Xeon Platinum 8259CL).", "r²SCAN+rVV10 single point with band energies, 2 runs (6 atoms, 48 k-points): 3 s (bands at 15 k-points) and 12 s (bands at 60 k-points) on 4 vCPUs (Intel Xeon).", "Together these used 3.5 vCPU-minutes."]}}